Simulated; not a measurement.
{"formula": "Rb5LiNiSi2O8", "space_group": "C2/c", "property": "phonon spectrum", "method": {"name": "harmonic phonons by finite displacements in r²SCAN+U", "program": "The DFT code for the forces and phonopy 4.13 for the interpolation, with our own scripts for the force constants and sums", "known_error": "In our tests of r²SCAN on insulators without moments, the highest optical frequency at Γ, without any longitudinal shift, was typically 1.3% from the measured one (91 crystals) and the entropy at 298 K 1.2% (62), with nine in ten within about 6 and 4%, but one soft polar mode was 30% too low."}, "notes": ["The force constants are from frozen waves at 6 distinct wavevectors, on a superlattice that is at least 13 Å across.", "The LO–TO splitting is from Born charges and ε∞ found by perturbation theory with r²SCAN+U.", "The optical frequencies at Γ are without the shift of the longitudinal modes.", "The sums over the modes are given whether or not the crystal survives to each temperature, and leave out anharmonicity and thermal expansion.", "An instability between the calculated wavevectors could be missed, as could a weak one to a uniform strain.", "The Debye temperature is that of a Debye spectrum with the same mean frequency, and can lie far from the usual one, which rests on the sound waves.", "The dispersion's lines are in the reciprocal axes of the conventional cell, and run from Γ up to the wave that doubles the primitive cell. A point with * is interpolated, which is least sure for the lowest branches, and can make a real mode imaginary. At ζ = 0 the longitudinal modes have their shift for that direction. Only the lowest and the highest modes are listed, and … stands for the rest.", "Wavevectors q are in the reciprocal axes of the conventional cell. After ≡ comes the shortest equivalent one.", "The remaining notes are on the crystal's structure and ground state.", "In a compound of low-spin Fe, Co or Ni without moments, the gap in r²SCAN+U can be too wide as well as too narrow."], "values": {"has_imaginary_modes": false, "highest_frequency_cm-1": 984, "optical_frequencies_at_gamma_cm-1": [33, 37, 40, 40, 54, 55, 56, 60, 61, 64, 64, 70, 77, 78, 79, 80, 81, 84, 87, 90, 92, 93, 95, 98, 101, 105, 113, 114, 114, 118, 118, 124, 127, 129, 136, 144, 150, 154, 161, 163, 164, 171, 180, 203, 211, 216, 227, 235, 248, 254, 278, 293, 299, 315, 317, 342, 342, 351, 366, 375, 392, 393, 401, 426, 436, 468, 468, 477, 478, 479, 498, 512, 513, 518, 518, 520, 543, 544, 566, 587, 598, 646, 651, 805, 807, 810, 812, 815, 815, 837, 845, 924, 928, 931, 934, 936, 953, 955, 965], "highest_longitudinal_frequency_at_gamma_cm-1": 984, "frequencies_at_zone_boundary_cm-1": {"q = (0, 0, 1/2)": [22, 22, 31, 31, 39, 39, 48, 48, 53, 53, 61, 61, 64, 64, 71, 71, 76, 76, 82, 82, 89, 89, 92, 92, 97, 97, 102, 102, 106, 106, 112, 112, 119, 119, 121, 121, 137, 137, 147, 147, 159, 159, 171, 171, 173, 173, 210, 210, 225, 225, 250, 250, 257, 257, 295, 295, 316, 316, 345, 345, 361, 361, 380, 380, 400, 400, 431, 431, 470, 470, 477, 477, 488, 488, 513, 513, 520, 520, 536, 536, 568, 568, 593, 593, 650, 650, 806, 806, 812, 812, 815, 815, 844, 844, 929, 929, 932, 932, 954, 954, 968, 968], "q = (1/2, 1/2, 0)": [32, 35, 40, 43, 45, 48, 51, 53, 55, 59, 60, 63, 64, 65, 69, 73, 75, 79, 81, 82, 86, 89, 90, 94, 95, 97, 97, 100, 109, 109, 111, 114, 120, 125, 131, 132, 132, 139, 143, 146, 153, 159, 160, 172, 174, 177, 202, 208, 212, 221, 233, 250, 255, 282, 297, 310, 312, 319, 343, 346, 350, 362, 376, 392, 392, 401, 428, 430, 463, 472, 472, 481, 482, 501, 510, 515, 517, 522, 527, 542, 552, 560, 589, 598, 650, 653, 805, 808, 810, 812, 814, 815, 837, 854, 926, 928, 933, 940, 941, 953, 961, 974], "q = (1/2, 1/2, 1/2)": [34, 38, 41, 42, 45, 47, 50, 53, 55, 59, 61, 62, 68, 68, 70, 76, 78, 80, 82, 83, 84, 88, 91, 92, 95, 96, 102, 103, 104, 106, 112, 113, 118, 123, 127, 129, 131, 136, 138, 144, 158, 162, 163, 166, 173, 176, 203, 204, 223, 225, 249, 251, 257, 260, 296, 308, 313, 318, 345, 345, 360, 360, 378, 381, 399, 400, 428, 429, 464, 471, 472, 478, 488, 491, 510, 514, 521, 524, 536, 541, 547, 551, 595, 595, 651, 651, 806, 807, 811, 812, 814, 815, 838, 854, 928, 929, 936, 937, 941, 947, 964, 974], "q = (1, 0, 0) ≡ (0, 1, 0)": [34, 36, 41, 42, 46, 47, 52, 58, 62, 64, 66, 70, 72, 73, 73, 76, 79, 79, 81, 82, 83, 87, 88, 94, 94, 99, 102, 105, 108, 109, 112, 114, 118, 125, 125, 127, 127, 139, 139, 147, 152, 159, 159, 163, 169, 178, 201, 203, 209, 222, 230, 250, 254, 283, 301, 308, 320, 323, 342, 343, 351, 365, 375, 390, 394, 399, 424, 432, 459, 469, 477, 478, 484, 507, 512, 516, 517, 520, 520, 545, 545, 554, 582, 599, 648, 649, 805, 808, 810, 813, 816, 818, 843, 852, 926, 931, 935, 941, 943, 955, 956, 965], "q = (1, 0, 1/2) ≡ (0, 1, 1/2)": [37, 37, 44, 44, 48, 48, 61, 61, 64, 64, 67, 67, 71, 71, 75, 75, 80, 80, 82, 82, 86, 86, 92, 92, 97, 97, 101, 101, 108, 108, 110, 110, 121, 121, 123, 123, 128, 128, 142, 142, 160, 160, 162, 162, 171, 171, 201, 201, 219, 219, 250, 250, 255, 255, 305, 305, 322, 322, 345, 345, 361, 361, 379, 379, 399, 399, 427, 427, 464, 464, 479, 479, 490, 490, 516, 516, 520, 520, 535, 535, 547, 547, 592, 592, 648, 648, 806, 806, 812, 812, 817, 817, 848, 848, 929, 929, 937, 937, 950, 950, 960, 960]}, "dispersion_cm-1": {"(ζ, 0, 0)": {"ζ = 0": [0, 0, 0, 37, 39, 40, 42, 54, 56, 58, 60, 64, 64, 68, 70, 77, 79, "…", 936, 953, 955, 965, 974], "ζ = 1/2*": [27, 31, 35, 39, 43, 48, 49, 52, 55, 58, 59, 64, 67, 72, 72, "…", 936, 946, 946, 969, 972], "ζ = 1": [34, 36, 41, 42, 46, 47, 52, 58, 62, 64, 66, 70, 72, 73, 73, "…", 941, 943, 955, 956, 965]}, "(0, ζ, 0)": {"ζ = 0": [0, 0, 0, 33, 37, 40, 40, 54, 55, 56, 60, 61, 64, 64, 71, 77, 78, "…", 936, 953, 955, 962, 965], "ζ = 1/2*": [21, 33, 38, 41, 43, 45, 51, 51, 55, 61, 63, 66, 67, 68, 71, "…", 935, 949, 956, 958, 963], "ζ = 1": [34, 36, 41, 42, 46, 47, 52, 58, 62, 64, 66, 70, 72, 73, 73, "…", 941, 943, 955, 956, 965]}, "(0, 0, ζ)": {"ζ = 0": [0, 0, 0, 34, 37, 39, 40, 54, 56, 56, 60, 61, 64, 64, 70, 77, 79, "…", 936, 953, 955, 965, 971], "ζ = 1/4*": [11, 18, 26, 30, 37, 40, 41, 50, 53, 59, 61, 62, 64, 65, 66, "…", 935, 953, 955, 966, 970], "ζ = 1/2": [22, 22, 31, 31, 39, 39, 47, 47, 53, 53, 61, 61, 64, 64, 71, 71, 76, 76, 82, 82, 89, 89, 92, 92, 97, 97, 102, 102, 106, 106, "…", 844, 844, 929, 929, 932, 932, 954, 954, 968, 968]}}, "density_of_states": {"bin_width_cm-1": 50, "percent_of_modes": [6, 20, 13, 6, 6, 3, 5, 5, 3, 6, 7, 3, 1, 1, 0, 0, 7, 1, 5, 3]}, "mean_frequency_cm-1": 344, "mean_frequency_by_element_cm-1": {"Rb": 83, "Li": 459, "Ni": 260, "Si": 577, "O": 445}, "debye_temperature_of_the_mean_frequency_K": 659, "widest_gap_cm-1": 144, "branch_groups": [{"branches": 46, "range_cm-1": [0, 189], "kinetic_energy_percent": {"Rb": 64, "O": 24}}, {"branches": 8, "range_cm-1": [200, 284], "kinetic_energy_percent": {"O": 65, "Si": 15, "Ni": 11}}, {"branches": 4, "range_cm-1": [293, 324], "kinetic_energy_percent": {"O": 97}}, {"branches": 4, "range_cm-1": [342, 366], "kinetic_energy_percent": {"O": 56, "Li": 17, "Si": 14, "Ni": 13}}, {"branches": 4, "range_cm-1": [374, 403], "kinetic_energy_percent": {"Li": 48, "O": 33, "Si": 13}}, {"branches": 2, "range_cm-1": [424, 436], "kinetic_energy_percent": {"O": 42, "Si": 23, "Ni": 19, "Li": 15}}, {"branches": 16, "range_cm-1": [459, 599], "kinetic_energy_percent": {"O": 79}}, {"branches": 2, "range_cm-1": [646, 661], "kinetic_energy_percent": {"Li": 78, "O": 20}}, {"branches": 6, "range_cm-1": [805, 818], "kinetic_energy_percent": {"O": 83, "Si": 15}}, {"branches": 2, "range_cm-1": [837, 855], "kinetic_energy_percent": {"O": 59, "Si": 39}}, {"branches": 8, "range_cm-1": [924, 984], "kinetic_energy_percent": {"O": 52, "Si": 47}}], "zero_point_energy_meV_per_atom": 63.9, "vibrational_free_energy_meV_per_atom": {"50 K": 63, "100 K": 59, "200 K": 44, "298 K": 20, "600 K": -88, "1000 K": -287}, "vibrational_entropy_J_per_K_mol_atoms": {"50 K": 4.1, "100 K": 10.2, "200 K": 19.5, "298 K": 26.6, "600 K": 41.4, "1000 K": 53.4}, "isochoric_heat_capacity_J_per_K_mol_atoms": {"50 K": 6.5, "100 K": 11.0, "200 K": 16.1, "298 K": 19.1, "600 K": 22.9, "1000 K": 24.1}, "isochoric_specific_heat_at_298_K_J_per_g_K": 0.48, "mean_on_site_force_constant_N_per_m": {"Rb": 42, "Li": 96, "Ni": 337, "Si": 729, "O": 254}, "rms_displacement_along_one_axis_at_298_K_Å": {"Rb": 0.151, "Li": 0.124, "Ni": 0.102, "Si": 0.101, "O": 0.125}, "rms_displacement_along_one_axis_at_0_K_Å": {"Rb": 0.054, "Li": 0.08, "Ni": 0.044, "Si": 0.046, "O": 0.064}, "rms_displacement_by_axis_at_298_K_Å": {"Rb": {"a": 0.17, "b": 0.136, "c": 0.138}, "Li": {"a": 0.113, "b": 0.139, "c": 0.122}, "Ni": {"a": 0.102, "b": 0.109, "c": 0.098}, "Si": {"a": 0.102, "b": 0.108, "c": 0.097}, "O": {"a": 0.125, "b": 0.135, "c": 0.121}}}, "structure": {"cell": {"a": 8.6, "b": 10.26, "c": 13.777, "beta": 101.47}, "sites": [["Rb", "4e", 0, 0.1323, 0.25], ["Rb", "8f", 0.1065, 0.352, 0.5723], ["Rb", "8f", 0.2251, 0.1839, 0.85], ["Li", "4e", 0, 0.4583, 0.25], ["Ni", "4a", 0, 0, 0], ["Si", "8f", 0.2484, 0.4692, 0.3694], ["O", "8f", 0.0694, 0.0898, 0.6211], ["O", "8f", 0.1115, 0.3598, 0.3671], ["O", "8f", 0.1953, 0.4438, 0.77], ["O", "8f", 0.216, 0.0562, 0.0269]], "relaxed_in": "r²SCAN+U (U = 2.4 eV on Ni)", "starting_structure": "a measured one from the Crystallography Open Database"}, "ground_state": {"method": "r²SCAN+U", "program": "dft", "energy_above_hull_meV_per_atom": 19, "magnetic_order": "none"}, "notes_on_the_results": {"notes": ["The zone's boundary is listed only where a wave doubles the cell. The softest mode there has 68% of its kinetic energy on Rb and 17% on O, and moves the atoms mostly along b."]}, "run_times": {"this_property": ["r²SCAN+U single point, 242 runs: from 10 s (34 atoms, 32 k-points) to 2.1 min (68 atoms, 16 k-points) on 16 vCPUs, summing to 2.5 h.", "r²SCAN+U DFPT permittivity and Born charges with their ground state (34 atoms, 30 k-points, further k-points of its own for the field's response): 67 s on 16 vCPUs (Intel Xeon).", "phonopy, phonon spectrum and thermal properties from given force constants (34 atoms): 21 s on 4 vCPUs (Intel Xeon).", "phonopy, phonon density of states from given force constants (34 atoms): 3 s on 4 vCPUs (Intel Xeon).", "phonopy, phonon dispersion from given force constants (34 atoms): 2 s on 4 vCPUs (Intel Xeon).", "Together these used 40 vCPU-hours."]}}